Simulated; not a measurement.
{"formula": "LaSc2NiIr2Sn3", "space_group": "Amm2", "property": "plasma frequency and Fermi velocity", "method": {"name": "r²SCAN", "program": "The DFT code and BoltzTraP2 26.3.1", "known_error": "In our tests on 28 metals, its plasma frequencies missed the measured ones by 13% in the median and were mostly too high, most of all in the magnets Fe and FeSn, at 1.7 and 2.6 times the measured."}, "notes": ["BoltzTraP2 interpolated the bands from 210 irreducible k-points. The sums over the Fermi surface are at 300 K, without spin–orbit coupling. The plasma frequency is Drude's, unscreened. All electrons are taken to have one mean free path λ, which isn't calculated. Correlations that make electrons heavier are left out."], "values": {"plasma_frequency_eV": 3.38, "rms_fermi_velocity_1e5_m_per_s": 4.82, "resistivity_times_mean_free_path_1e-16_ohm_m2": 22.0, "lowest_plasma_frequency_eV": 2.27, "highest_plasma_frequency_eV": 4.86, "resistivity_times_mean_free_path_along_best_axis_1e-16_ohm_m2": 10.8, "resistivity_times_mean_free_path_along_worst_axis_1e-16_ohm_m2": 45.2}, "structure": {"cell": {"a": 3.725, "b": 12.979, "c": 7.421}, "sites": [["La", "2a", 0, 0, 0], ["Sc", "4d", 0, 0.2041, 0.3851], ["Ni", "2a", 0, 0, 0.5836], ["Ir", "4e", 0.5, 0.1725, 0.0874], ["Sn", "2b", 0.5, 0, 0.3426], ["Sn", "4e", 0.5, 0.1321, 0.7089]], "relaxed_in": "r²SCAN", "starting_structure": "a calculated one from the Open Quantum Materials Database"}, "ground_state": {"method": "r²SCAN", "program": "dft", "energy_above_hull_meV_per_atom": 114, "magnetic_order": "none"}, "notes_on_the_results": {"notes": ["The plasma frequency is 4.86 eV along a, 2.37 along b and 2.27 along c, with a root mean square of 3.38. On their own k-mesh, these sums have 0.38 states per eV and atom at the Fermi level.", "The resistivity times λ is 10.8 × 10⁻¹⁶ Ω m² along a, 45.1 along c and 45.2 along b, with a harmonic mean of 22.0."]}, "run_times": {"this_property": ["r²SCAN single point with band energies (9 atoms, 256 k-points, bands at 79 k-points): 34 s on 4 vCPUs (AMD EPYC).", "r²SCAN single point with band energies, 2 runs (9 atoms, 256 k-points): 18 s (bands at 210 k-points) and 36 s (bands at 320 k-points) on 16 vCPUs (AMD EPYC).", "BoltzTraP2, band interpolation and Boltzmann transport, 2 runs (9 atoms, 7 bands): 4 s (79 irreducible k-points) and 4 s (210 irreducible k-points) on 4 vCPUs (AMD EPYC).", "Together these used 17 vCPU-minutes."]}}